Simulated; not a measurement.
{"formula": "HfVBr6", "space_group": "P-31m", "property": "band gap", "method": {"name": "HSE06, without phonons or spin–orbit coupling, but for the values that name the coupling", "program": "dft", "known_error": "In our tests on 44 magnetic insulators of 3d metals, HSE06 missed the measured gap, mostly an edge of absorption, by 0.7 eV on average, and was usually too wide."}, "notes": ["Whether the gap is direct is judged in the zone of the magnetic cell, which is twice as large as the crystal's primitive cell and folds its bands.", "Excitations within a partly filled d shell can absorb light far below this gap.", "That is with the moments along c, and is only an estimate, since a magnet's band edges may be other states in the two methods.", "The remaining notes are on the crystal's structure and ground state.", "r²SCAN+U+rVV10 can choose the wrong magnetic order, or give one to a crystal that really has none."], "structure": {"cell": {"a": 6.594, "c": 6.38}, "sites": [["Hf", "1a", 0, 0, 0], ["V", "1b", 0, 0, 0.5], ["Br", "6k", 0.3157, 0, 0.2478]], "relaxed_in": "r²SCAN+U+rVV10 (U = 1 eV on V)", "starting_structure": "a calculated one, made by putting other elements into a structure from the Materials Project or the Crystallography Open Database and relaxing it with the learned potential PET-OMat"}, "values": {"band_gap_eV": 2.85, "gap_type": "indirect", "least_direct_gap_eV": 2.89, "band_gap_with_spin_orbit_eV": 2.84, "sizes_of_the_largest_moments_within_atomic_spheres_μB": {"V": 2.5}}, "ground_state": {"method": "r²SCAN+U+rVV10", "program": "dft", "energy_above_hull_meV_per_atom": 14, "band_gap_eV": 2.07, "band_gap_with_spin_orbit_eV": 2.05, "magnetic_order": "antiferromagnetic"}, "notes_on_the_results": {"notes": ["The gap with spin–orbit coupling is HSE06's, less the 0.01 eV that the coupling takes from the gap in r²SCAN+U+rVV10 on this structure."]}, "run_times": {"this_property": ["HSE06 single point with band energies (16 atoms, 32 k-points, bands at 4 k-points, spin-polarised): 66 s on 16 vCPUs (AMD EPYC)."]}}